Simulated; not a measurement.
{"formula": "C6H6CuIN2O", "space_group": "P2_1/c", "property": "spin–orbit splittings at the band edges", "method": {"name": "r²SCAN with spin–orbit coupling", "program": "dft", "known_error": "In our tests on 11 semiconductors with no atom heavier than tellurium, r²SCAN's split-off energies were typically 5% under the measured ones (in Carrier and Wei, arXiv:cond-mat/0403409), while its gaps are usually too narrow, and its spin splittings have had only one test against measurement (Sakano et al., arXiv:1205.3005)."}, "notes": ["The bands, and so the gap, were made self-consistent with spin–orbit coupling, with no atom moved.", "The crystal has an inversion, which with time reversal keeps every level twofold, so no band's spins are split.", "Coordinates of k are in the reciprocal axes of the conventional cell.", "The remaining notes are on the crystal's structure and ground state.", "Another structure of this formula may hold other molecules, as an isomer does, and then isn't a form of the same compound.", "r²SCAN binds monovalent Cu in halides too weakly against divalent Cu and the metal, by 0.3 to 0.5 eV for each Cu atom in our tests against measurement. So it makes the real CuCl, CuBr and CuI unstable, and halides with less Cu too stable.", "r²SCAN+rVV10 puts Cu's and Ag's filled d levels too high, so such a compound's gap is typically 0.6 to 1.1 eV too narrow, and can close."], "structure": {"cell": {"a": 13.383, "b": 3.98, "c": 16.31, "beta": 108.42}, "sites": [["Cu", "4e", 0.0683, 0.0362, 0.2536], ["C", "4e", 0.1495, 0.214, 0.6203], ["C", "4e", 0.2202, 0.1307, 0.5775], ["C", "4e", 0.2786, 0.0192, 0.2285], ["C", "4e", 0.325, 0.2286, 0.6124], ["C", "4e", 0.3547, 0.097, 0.1904], ["C", "4e", 0.4052, 0.1389, 0.5696], ["O", "4e", 0.4981, 0.0921, 0.6136], ["N", "4e", 0.177, 0.1098, 0.1942], ["N", "4e", 0.3695, 0.1077, 0.4836], ["H", "4e", 0.0676, 0.1384, 0.5952], ["H", "4e", 0.193, -0.0171, 0.5189], ["H", "4e", 0.2987, 0.6228, 0.7883], ["H", "4e", 0.2952, 0.3237, 0.95], ["H", "4e", 0.419, 0.0419, 0.4492], ["H", "4e", 0.4355, 0.0196, 0.2211], ["I", "4e", 0.1146, 0.5507, 0.3658]], "relaxed_in": "r²SCAN+rVV10", "starting_structure": "a measured one from the Crystallography Open Database"}, "values": {"r²SCAN_gap_without_the_coupling_eV": 1.45, "r²SCAN_gap_with_the_coupling_eV": 1.41, "valence_top_at": "Γ", "conduction_bottom_at": "zone-boundary point k = (0, 0.5, 0)", "valence_spin_splitting_meV": 0, "valence_spin_splitting_coefficient_α_eV_Å": 0, "conduction_spin_splitting_meV": 0, "conduction_spin_splitting_coefficient_α_eV_Å": 0}, "ground_state": {"method": "r²SCAN+rVV10", "program": "dft", "energy_above_hull_meV_per_atom": 186, "magnetic_order": "none"}, "notes_on_the_results": {"notes": ["Without the coupling, neither edge is a threefold level that lies clear of the other bands, so no split-off energy is given.", "The remaining notes are on the crystal's structure and ground state.", "Its volume ends 6% smaller than in the measured structure from which it began. The calculation leaves out thermal and zero-point expansion.", "Another structure of this formula, a measured one (COD 7110881) in space group P2_1/c too but with its atoms arranged differently, lies 130 meV per atom above the crystal."]}, "run_times": {"this_property": ["r²SCAN single point, 2 runs (68 atoms): 15 s (18 k-points) and 38 s (56 k-points) on 16 vCPUs (Intel Xeon).", "r²SCAN single point with band energies, 2 runs (68 atoms, 18 k-points): 30 s (bands at 23 k-points) and 31 s (bands at 40 k-points) on 16 vCPUs (Intel Xeon).", "r²SCAN+SOC single point with band energies (68 atoms, 18 k-points, with a search for the band edges over many further k-points): 45 s on 16 vCPUs (Intel Xeon).", "Together these used 42 vCPU-minutes."]}}